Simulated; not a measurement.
{"formula": "BaBeSiO4", "space_group": "Cm", "property": "Seebeck coefficient against doping and temperature", "of": {"carriers": "electrons"}, "method": {"name": "Boltzmann equation at a constant relaxation time, on r²SCAN's bands with spin–orbit coupling", "program": "The DFT code and BoltzTraP2 26.3.1", "known_error": "In our only tests with gaps over 1 eV in r²SCAN, on three oxides and TiCoSb, whose gaps reach 2.2 eV, it fell short of all 14 measured coefficients, typically by a third."}, "notes": ["BoltzTraP2 interpolated the bands from 277 k-points that symmetry leaves distinct, and misses further points near the edges by about 1 meV.", "Each mass is that of one parabolic band with as many electrons and the same conductivity or Seebeck coefficient.", "The values without an axis are for grains of all orientations side by side. In so low a symmetry the axes are the conductivity's principal ones, which are found anew at each doping and temperature.", "While one sign of carrier conducts, the coefficient depends on how the relaxation time changes with energy, and not on its length. The second set of values has scattering in proportion to the density of states, which in doped crystals missed measurements by more, nearly always falling short, and sometimes had the wrong sign.", "The highest power factor is sought among the dopings of 10¹⁷ to 10²¹ per cm³ that give the coefficient the carriers' own sign, and leave the Fermi level within 0.5 eV of the gap.", "Doping only moves the Fermi level in the static crystal's bands, which is crude at 10²¹ per cm³. Phonon drag and polarons are left out, and whether the crystal can be so doped or so heated isn't calculated.", "The remaining notes are on the crystal's structure and ground state.", "A real form can lie above another if it is made at high pressure or temperature. DFT can also misrank two forms, as r²SCAN puts rutile above anatase, and hcp Co above bcc.", "The gap in r²SCAN is typically 20 to 30% too narrow, by our tests."], "caution": "Some of these results are doubtful; see the notes after them.", "values": {"net_doping_per_cm3": [1e+18, 1e+19, 1e+20, 1e+21], "seebeck_coefficient_microvolt_per_K": {"300 K": [-408, -216, -70, null], "600 K": [-498, -302, -127, null], "900 K": [-552, -355, -170, null]}, "seebeck_coefficient_with_scattering_by_density_of_states_microvolt_per_K": {"300 K": [-358, -172, -44, null], "600 K": [-447, -253, -86, null], "900 K": [-498, -302, -120, null]}, "seebeck_coefficient_by_axis_microvolt_per_K": {"best conducting": {"300 K": [-408, -217, -71, null], "600 K": [-500, -304, -130, null], "900 K": [-555, -359, -175, null]}, "second": {"300 K": [-407, -216, -70, null], "600 K": [-497, -301, -126, null], "900 K": [-550, -353, -168, null]}, "third": {"300 K": [-407, -216, -70, null], "600 K": [-496, -301, -125, null], "900 K": [-548, -351, -166, null]}}, "conductivity_over_relaxation_time_1e18_per_ohm_m_s": {"300 K": [0.054, 0.54, 5.1, null], "600 K": [0.052, 0.51, 4.9, null], "900 K": [0.049, 0.49, 4.7, null]}, "conductivity_over_relaxation_time_by_axis_1e18_per_ohm_m_s": {"best conducting": {"300 K": [0.06, 0.6, 5.8, null], "600 K": [0.059, 0.58, 5.7, null], "900 K": [0.056, 0.56, 5.4, null]}, "second": {"300 K": [0.051, 0.5, 4.7, null], "600 K": [0.048, 0.48, 4.6, null], "900 K": [0.045, 0.45, 4.3, null]}, "third": {"300 K": [0.05, 0.5, 4.7, null], "600 K": [0.048, 0.48, 4.5, null], "900 K": [0.045, 0.45, 4.3, null]}}, "fermi_level_above_the_conduction_band_bottom_eV": {"300 K": [-0.06, 0.01, 0.14, null], "600 K": [-0.17, -0.04, 0.13, null], "900 K": [-0.31, -0.12, 0.1, null]}, "conductivity_mass_in_electron_masses": {"300 K": [0.52, 0.53, 0.56, null], "600 K": [0.54, 0.55, 0.57, null], "900 K": [0.57, 0.58, 0.6, null]}, "seebeck_mass_in_electron_masses": {"300 K": [0.51, 0.51, 0.52, null], "600 K": [0.52, 0.52, 0.52, null], "900 K": [0.52, 0.52, 0.53, null]}, "highest_power_factor_over_relaxation_time_1e10_W_per_m_K2_s": {"300 K": 3.0, "600 K": 8.0, "900 K": 14}, "doping_at_that_power_factor_per_cm3": {"300 K": 3e+19, "600 K": 9e+19, "900 K": 1e+20}, "seebeck_coefficient_at_that_power_factor_microvolt_per_K": {"300 K": -130, "600 K": -137, "900 K": -144}, "gap_of_these_bands_eV": 5.22}, "structure": {"cell": {"a": 8.804, "b": 5.241, "c": 5.024, "beta": 124.39}, "sites": [["Ba", "2a", 0, 0, 0], ["Be", "2a", 0.2711, 0, 0.7694], ["Si", "2a", 0.5198, 0, 0.5183], ["O", "2a", 0.3432, 0, 0.1457], ["O", "2a", 0.452, 0, 0.7595], ["O", "4b", 0.1458, 0.2491, 0.5878]], "relaxed_in": "r²SCAN", "starting_structure": "a calculated one from the Materials Project"}, "ground_state": {"method": "r²SCAN", "program": "dft", "energy_above_hull_meV_per_atom": 8, "magnetic_order": "none"}, "notes_on_the_results": {"notes": ["The bands have a gap of 5.22 eV, against a gap of 5.21 eV without spin–orbit coupling.", "Within 0.3 eV of their bottom, the conduction bands have minima at Γ (one valley).", "A null Seebeck coefficient at one doping is where the Fermi level would lie over 0.5 eV beyond the gap, which wasn't calculated.", "The remaining notes are on the crystal's structure and ground state.", "The crystal lies 8 meV per atom above another structure of this formula, one from our own calculations in space group P6_3."]}, "run_times": {"this_property": ["r²SCAN+SOC single point with band energies, 3 runs (7 atoms, 105 k-points): from 7 s (bands at 33 k-points) to 16 s (bands at 164 k-points) on 16 vCPUs (AMD EPYC), summing to 36 s.", "BoltzTraP2, band interpolation and Boltzmann transport (7 atoms, 8 bands, 277 irreducible k-points): 11 s on 4 vCPUs (AMD EPYC).", "BoltzTraP2, band interpolation and search for valleys (7 atoms, 8 bands, 277 irreducible k-points): 6 s on 4 vCPUs (AMD EPYC).", "Together these used 11 vCPU-minutes."]}}